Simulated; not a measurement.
{"formula": "PrBi2O4Br", "space_group": "P4/mmm", "property": "orbital make-up of the electronic states", "method": {"name": "r²SCAN, with Löwdin's projections of the states", "program": "our DFT code", "known_error": "In our tests on 61 crystals, our DFT code and VASP agreed within 0.05 eV on a centre and 1 point on a share nine times in ten, but another choice of orbitals often changes a share by 10 to 60% of itself, and typically moves a centre by 0.1 eV, or by 0.3 for an early metal's d and 0.7 for a metal's p."}, "notes": ["Our DFT code projects the states on free atoms' orbitals, made orthogonal by Löwdin's method, and our own script averages over energy, so counts and shares are approximate.", "A shell's centre is the mean energy of the middle 80% of its filled states, over all its element's atoms, and its marks are the means around their 10% and 90% points. Its count includes its share of the bonds, so a formally empty shell has one too.", "What a shell has below the lowest energy that is counted, as in the 2s bands of N, O and F, is left out, so its count can be short.", "Energies are from the valence-band top, and states are counted down to −12 eV, or −17 for Bi 6s. A shell may have gaps between its marks, so its centre is a mean and needn't be a level. Weight in a distant band can pull a mark far out, and the centre too.", "The shares of the highest filled and the lowest empty state are means over any states that are degenerate with them. Those within 0.3 eV can differ, since a flatter band nearby can outweigh that state.", "The rest of the states lies in shells that aren't named, such as most elements' outer s, or in no orbital, as between the atoms. Most metals' empty p shells aren't projected on, so their neighbours' counts and shares take in part of that weight.", "The d shell of Pr is wide enough to take in part of the neighbours' states, so its weight in the filled states can be too high.", "These states are calculated without spin–orbit coupling, which would split Bi 6p and Br 4p.", "The remaining notes are on the crystal's structure and ground state.", "Pr is calculated as trivalent, with its 4f electrons held in the core, so their moment and levels are left out. Its PAW file is pslibrary's, regenerated with an added f projector that was set by agreement with VASP.", "Pr's filled 4f level can really lie above the anions' bands, and narrow the gap greatly.", "The gap in r²SCAN is typically 20 to 30% too narrow, by our tests.", "With spin–orbit coupling a gap in r²SCAN is usually too narrow, so it needn't be nearer the real one than the gap without.", "The ground state's values with spin–orbit coupling are our DFT code's without it, plus the changes that VASP finds in r²SCAN, since our DFT code can't add it with our PAW files that hold 4f electrons in the core."], "caution": "The crystal's structure or ground state is in some doubt; see the notes after the results.", "values": {"filled_shells": {"Pr 5d": {"electrons_per_atom": 1.1, "centre_eV": -2.72, "lower_mark_eV": -4.3, "upper_mark_eV": -1.1}, "Bi 6s": {"electrons_per_atom": 1.8, "centre_eV": -8.35, "lower_mark_eV": -10.1, "upper_mark_eV": -1.3}, "Bi 6p": {"electrons_per_atom": 1.4, "centre_eV": -3.29, "lower_mark_eV": -4.3, "upper_mark_eV": -1.3}, "O 2p": {"electrons_per_atom": 4.9, "centre_eV": -2.11, "lower_mark_eV": -4.5, "upper_mark_eV": -0.7}, "Br 4p": {"electrons_per_atom": 5.6, "centre_eV": -1.49, "lower_mark_eV": -3.2, "upper_mark_eV": -0.7}}, "shares_within_0.3_eV_of_the_valence_band_top_percent": {"O 2p": 52, "Br 4p": 26, "Bi 6s": 13, "Bi 6p": 6, "Pr 5d": 1, "the rest": 2}, "shares_within_0.3_eV_of_the_conduction_band_bottom_percent": {"Bi 6p": 76, "O 2p": 3, "Bi 6s": 2, "Br 4p": 2, "Pr 5d": 2, "the rest": 14}, "shares_of_the_highest_filled_state_percent": {"O 2p": 49, "Br 4p": 28, "Bi 6s": 15, "Bi 6p": 7, "Pr 5d": 1, "the rest": 1}, "shares_of_the_lowest_empty_state_percent": {"Bi 6p": 79, "Bi 6s": 2, "Pr 5d": 2, "O 2p": 2, "the rest": 15}}, "structure": {"cell": {"a": 3.96, "c": 9.371}, "sites": [["Pr", "1a", 0, 0, 0], ["Bi", "2h", 0.5, 0.5, 0.2731], ["O", "4i", 0, 0.5, 0.1592], ["Br", "1b", 0, 0, 0.5]], "relaxed_in": "r²SCAN", "starting_structure": "a measured one from the Crystallography Open Database"}, "ground_state": {"method": "r²SCAN", "program": "our DFT code", "energy_above_hull_meV_per_atom": 0, "magnetic_order_without_4f_moments": "none"}, "notes_on_the_results": {"notes": ["The remaining notes are on the crystal's structure and ground state.", "The ground state's band edges weren't searched for again with spin–orbit coupling, so its gap with that may be too wide."]}, "run_times": {"this_property": ["Our DFT code, r²SCAN single point with density of states (8 atoms, 147 k-points, 1,176-point k-mesh for the density of states): 8 s on 16 vCPUs (AMD EPYC)."]}}